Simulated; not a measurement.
{"formula": "ZrNi2", "space_group": "Fd-3m", "property": "relaxed structure and formation energy", "method": {"name": "r²SCAN", "program": "dft", "known_error": "On alloys and other crystals with few anions or none in our tests, it missed measured formation enthalpies by 0.05 eV per atom and volumes by 1.5% on average. Its competing phases and elements may have used one too. Put on one zero, their energies agreed within 0.13 meV per atom in nine of ten, but about one magnetic run in fifty ended in another state."}, "notes": ["A learned potential took the relaxation's first steps, and DFT finished it. No distortion of lower symmetry was looked for, except any that an order of spins or orbitals brings, so the crystal may be unstable against one.", "The hull is built from a list of measured and predicted phases of these elements, in the same method. Most of those were relaxed by a learned potential and then loosely by DFT, which in a few left the potential's cell as it was.", "In our tests the cohesive energies of 22 transition metals missed by 0.4 eV per atom on average, and a compound carries its elements' errors in proportion.", "The states at the Fermi level are averaged over about 0.1 eV.", "The formation energy is relative to ω-Zr (lower in r²SCAN than its usual form) and ferromagnetic fcc Ni.", "A real form can lie above another if it is made at high pressure or temperature. DFT can also misrank two forms, as r²SCAN puts rutile above anatase, and hcp Co above bcc."], "structure": {"origin_choice": 2, "cell": {"a": 6.913}, "sites": [["Zr", "8a", 0.125, 0.125, 0.125], ["Ni", "16d", 0.5, 0.5, 0.5]], "relaxed_in": "r²SCAN", "before_relaxation": {"source": "a calculated one from the Materials Project", "space_group": "Fd-3m", "origin_choice": 2, "cell": {"a": 6.912}, "sites": [["Zr", "8a", 0.125, 0.125, 0.125], ["Ni", "16d", 0.5, 0.5, 0.5]]}}, "values": {"formation_energy_eV_per_atom": -0.39, "energy_above_hull_meV_per_atom": 56, "cohesive_energy_eV_per_atom": 5.39, "band_gap_eV": 0.0, "states_at_fermi_level_per_eV_per_atom": 0.97, "unenhanced_sommerfeld_coefficient_mJ_per_K2_per_mol_of_atoms": 2.29, "density_g_per_cm3": 8.39, "volume_Å3_per_atom": 13.77, "magnetic_order": "none", "dimensions_of_bonding": 3, "is_polar": false, "nearest_neighbours_Å": {"Ni–Ni": 2.44, "Zr–Ni": 2.87}, "neighbours": {"Zr": "12 Ni at 2.87 Å and 4 Zr at 2.99 Å", "Ni": "6 Ni at 2.44 Å and 6 Zr at 2.87 Å [icosahedron]"}, "lowest_mixture_of_other_formulas": [{"formula": "ZrNi3", "space_group": "P6_3/mmc", "share_of_atoms": 0.667, "formation_energy_eV_per_atom": -0.441, "structure_is_from": "the Materials Project"}, {"formula": "ZrNi", "space_group": "Cmcm", "share_of_atoms": 0.333, "formation_energy_eV_per_atom": -0.456, "structure_is_from": "the Materials Project"}], "energy_above_that_mixture_meV_per_atom": 56}, "measured": ["Measured: volume 13.84 Å³/atom (diffraction)."], "notes_on_the_results": {"notes": ["Another structure of this formula, one from Alexandria in space group Cmcm, lies 40 meV per atom below the crystal. That structure has a formation energy of −0.429 eV per atom and 14.1 Å³ per atom, and is listed with 6 atoms in its primitive cell. On its own mesh of k-points, that structure's gap is zero in r²SCAN.", "The relaxed crystal is itself among the listed phases, one from the Materials Project, and the Materials Project or the COD lists a sample in its space group.", "No lower state came from starting with parallel or opposed spins."]}, "run_times": {"relaxation_and_ground_state": ["r²SCAN single point, 17 runs: from 4 s (6 atoms, 5×5×5 k-mesh, spin-polarised) to 41 s (12 atoms, 256 k-points, spin-polarised, light settings) on 4 vCPUs (AMD EPYC), summing to 3.8 min.", "r²SCAN relaxation (6 atoms, 8×8×8 k-mesh, 4 steps): 9 s on 4 vCPUs (AMD EPYC).", "r²SCAN single point with band energies (6 atoms, 8×8×8 k-mesh, bands at 108 k-points): 9 s on 4 vCPUs (AMD EPYC).", "Together these used 16 vCPU-minutes."]}}